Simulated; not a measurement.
{"defect": "a vacancy of O", "passivant": "NH", "place": "1.0 Å into the β-Ga₂O₃ from interface 1, β-Ga₂O₃(-201) under amorphous SiO₂", "stack": "amorphous SiO₂ on β-Ga₂O₃(-201)", "series": ["the passivants of one O vacancy (at O145, a vacancy of O) in a stack of amorphous SiO₂ on β-Ga₂O₃(-201), by the passivant"], "model": "The clean cell has 249 atoms and is 10.6 × 10.6 Å in the plane. It repeats 14 Å of β-Ga₂O₃ and 13 Å of amorphous SiO₂, with no vacuum. The periodic stack has 14 Å of β-Ga₂O₃(-201), at its own lattice, and 13 Å of amorphous SiO₂, with two abrupt interfaces and no hydrogen. The glass was melted and quenched between the crystal's faces, with springs to keep the crystal whole, on the learned potential NEP89, and then annealed on the learned potential PET-MAD, while a restraint kept the layers from polarising along the normal. This one was chosen from 8 that r²SCAN relaxed, by their energies, gaps, built-in fields and odd coordinations. r²SCAN aged it by keeping whichever of 210 local disturbances lowered it, and relaxed its atoms and its period. In r²SCAN its highest filled orbital is a tail state, mostly on one O atom. It is one model of many possible local structures. In HSE06 the clean stack has filled states on O up to 0.4 eV over the crystal's valence edge, which can take a hole from a defect.", "method": "Plane-wave PAW DFT in our DFT code, with waves that fade out about a cutoff of 510 eV and end at 561, the one k-point (¼, ¼, ¼) and 0.01 eV of Gaussian smearing. The meta-GGA r²SCAN and the screened hybrid HSE06 each relaxed all the atoms, at a fixed lattice. The learned potential PET-MAD, which knows no charge, relaxed 46 starts of the bare defect and 84 with the passivant, and proposed their forms. Rough neutral single points, and then the relaxed states' orbitals, suggested which charges could be stable with the Fermi level between about -0.9 and 5.8 eV on HSE06's scale below. No charge past ±4 was tried, nor past ±2 in a cell that differs from the clean one only by an O atom or an added H. This case is an exception, as its search went on to +6. r²SCAN relaxed the likeliest forms, and any that were built by rule, with the charge +2, +1 or 0 when bare and +6, +5, +4, +3, +2, +1 or 0 with the passivant. In each charge that the bare defect or the passivated one held, it also relaxed any new form among the lowest two that another learned potential found from those forms and 32 or more distortions. For the bare and the passivated defect that search had two rounds, whose starts and forms are counted together, repeats included. The second had more and other distortions, and handed up to twice as many forms to r²SCAN. There were also starts with the guest bonded to nearby O atoms, as nitrite, sulfite or selenite, and with any H of its own as a proton beside it. In the end, in the model of the images, one Gaussian and its dipole were replaced, unless that gave a lower energy, by three Gaussian charges of either sign, at the defect's centre and 4 Å above and below it, which add up to its own and are fitted to the far atoms' potential. The forms were then ranked again. HSE06 relaxed the lowest of them, and further starts. Each charge's lowest state was then solved again with a free spin and a search for lower electronic states. A charge counts only if it stays at the defect, and its periodic images are removed by this study's own solution of Komsa and Pasquarello's model for layered dielectrics. The single points are only of the charges that HSE06 holds. So small a cell can't show a shallow level. A layer's band edges are calculated apart, in the same functional on a k-mesh, and lined up by the potential at its inner atoms. They are the bulk material's, and lack a thin layer's confinement, though a monolayer's are those of the lone sheet. A crystal's have r²SCAN's shift from spin–orbit coupling, which nothing else has, and a glass's lie in the tails of its bands. No energy has vibrations or temperature.", "known_errors": "Against 10 measured activation energies of H₂'s reaction with dangling bonds and of the H's loss, with zero-point terms, HSE06 was 0.35 eV off on average (16% of their size). That missed our marks, but beat predicting no change between like cases. The others' mean misses were: HISS 0.36 eV (17%), r²SCAN 0.39 eV (18%). At the Si and Ge of a channel, its barriers counted from H₂ in the gas were on average 0.33 eV too low (21%), and its energies to free an H atom 0.48 eV too high (18%). Some of the measured barriers count from H₂ dissolved in the oxide, which could move that first error by 0.1 eV (6%) either way. Those are all in Si, SiGe, SiC or SiO₂, and no other material's, passivant's or step's energy was checked. r²SCAN's anharmonic X–H stretches were on average 2.6% from 12 measured ones, some of them on free surfaces. That failed our check, as it did no better between like cases than predicting no change. Against 10 measured levels of dangling bonds at Si and SiC under SiO₂, HSE06 was 0.58 eV off on average (28% of the gap). That failed our check, as it did no better between like cases than predicting no change. On Si its +1/0 levels were on average 0.31 eV too low (28%), and its 0/−1 levels 0.13 eV too high (12%). On SiC those of a C adatom over a second-layer C, which may not be the measured centre, were 2.01 eV too high (62%). Against 46 measured levels of main-group defects in bulk crystals, placed in the middle of such stacks' channels, HSE06 gave a value for 43, and was 0.13 eV off on average (7% of the gap). That missed our marks, but beat predicting no change between like cases. Against 24 measured levels of transition metals placed likewise, HSE06 was 0.18 eV off on average (13% of the gap). That passed our check. Against 9 measured levels in insulators, which are less surely assigned, HSE06 gave a value for 7, and was 0.54 eV off on average (8% of the insulator's calculated gap), mostly too low. That missed our marks, but beat predicting no change between like cases. Against 36 measured valence offsets at insulators, HSE06 was 0.73 eV off on average (36% of their size), mostly too low. That missed our marks, but beat predicting no change between like cases. HSE06's isotropic hyperfine couplings were a median of 22% from 9 measured ones. That missed our marks, but beat predicting no change between like cases. This stack's HSE06 barrier for holes from β-Ga₂O₃ into amorphous SiO₂, as a mean over its interfaces, is 0.39 eV (39%) under the median of 3 laboratories' measurements, which span 0.8 eV. A 4×4 k-mesh moved r²SCAN's formation energies of seven defects by up to 0.03 eV (about 1%) in a stack on Si that is 12 Å wide, and a Si vacancy's by 0.18 eV (about 5%) in one of 11 Å. The search for forms had one round unless the method says two, and it can miss a lower one, above all in a glass. After one round, a harder search put some charge over 0.1 eV lower in r²SCAN in 18 of 70 random defects, by 0.55 eV on average (19% of those formation energies) and up to 1.3. After two, a third round did so in 8 of 50 others, by 0.47 eV on average (23% of those formation energies) and up to 1.0. A state with fewer than two unpaired electrons had our DFT code's light search for lower electronic states, and its standard one lowered none of 180 such states. In 139 defects, VASP's r²SCAN levels on the same structures differed by 0.02 eV on average (0.8% of the first layer's HSE06 gap). In 73 cases drawn at random, a wider search from another seed found a passivated form over 0.1 eV lower in r²SCAN for 21, by up to 3.44 eV (74% of its binding energy). In 69 cases, VASP's r²SCAN binding energy on the same structures differed by 0.03 eV on average (0.5%).", "notes": ["In HSE06's charge +6 the group has come apart, as H251 has left it.", "In HSE06's charge +5 the group has come apart, as H251 has left it.", "In HSE06's charge +4 the group has come apart, as H251 has left it.", "In HSE06's charge +4 the passivant has left the vacancy's neighbours, and bonds only to O125. The vacancy has itself moved or spread, so that charge's energies and levels include a rearrangement, which the bare defect's may lack. ", "In HSE06's charge +1 the group has come apart, as H251 has left it.", "In HSE06's charge +6 and +5 the passivated vacancy has moved or spread, by the test that the bare one has. Such a charge's energies and levels include that rearrangement.", "Where a charge has rebonded, that goes into its binding and reaction energies too.", "With the passivant: In HSE06's charge +4 every held start rebonded, so that the defect left the site at which it was made, or spread into the glass. A level to a charge that stayed includes that rearrangement, which needn't be undone when the carrier returns.", "With the passivant: In r²SCAN charge +5 lies 1.55 eV lower, by its relaxation alone, once the defect has moved to a site nearby, which isn't counted here.", "With the passivant: In HSE06 these atoms have left their sites in the clean stack, by up to 2.3 Å: in charge +6 and +5, Ga48 and O121. The energies and levels of such a charge include that rearrangement.", "With the passivant: In HSE06's charge +5 the stack has rebonded well beyond the defect, and an atom over 5 Å away has moved by over 1 Å. Its energy and levels include that rearrangement.", "With the passivant: In charge +6 it lies 0.9 Å into the amorphous SiO₂ from interface 1, β-Ga₂O₃(-201) under amorphous SiO₂.", "With the passivant: In charge +5 it lies 0.7 Å into the amorphous SiO₂ from interface 1, β-Ga₂O₃(-201) under amorphous SiO₂.", "With the passivant: In charge +4 it lies 0.8 Å into the amorphous SiO₂ from interface 1, β-Ga₂O₃(-201) under amorphous SiO₂.", "With the passivant: At a level outside the gap of β-Ga₂O₃, one of the two charges would in time give its carrier to those bands. It stays at the defect here, since this thin cell's gap is wider or its own atoms hold it."], "conventions": "Edges, levels and orbitals count from each functional's own valence edge of β-Ga₂O₃, where that layer comes nearest to the bare defect. A built-in field makes that edge vary with depth, which moves any energy that changes the charge. A binding energy is what it takes to remove the passivant, and a reaction energy is negative where passivation gives energy off. An energy at an edge or at mid-gap has the Fermi level there in β-Ga₂O₃, and each defect in its lowest held charge. Atoms keep their numbers in the clean stack, added ones follow those, and z runs across the layers. Each near atom is at its periodic image nearest the defect, so a bond may cross the cell's edge. An IAO charge is an atom's charge in our DFT code's intrinsic atomic orbitals.", "band_edges_eV": {"HSE06": {"β-Ga₂O₃": {"valence": 0.0, "conduction": 4.19}, "amorphous SiO₂": {"valence": -0.86, "conduction": 6.62}}, "HISS": {"β-Ga₂O₃": {"valence": 0.0, "conduction": 5.35}, "amorphous SiO₂": {"valence": -0.9, "conduction": 7.64}}, "TASK": {"β-Ga₂O₃": {"valence": 0.0, "conduction": 4.22}, "amorphous SiO₂": {"valence": -0.95, "conduction": 7.54}}, "r²SCAN": {"β-Ga₂O₃": {"valence": 0.0, "conduction": 3.02}, "amorphous SiO₂": {"valence": -0.86, "conduction": 5.5}}, "G₀W₀ from HSE06, in the bulk crystal, on HSE06's scale, with no like correction to the defect's levels": {"known_error": "G₀W₀'s edges aren't shown to be better than the hybrids'. It has no vertex terms or vibrations, its gap of Si is 1.41 eV, or 26% over the 1.12 measured at room temperature, and a start from r²SCAN made seven crystals' gaps 6 to 15% narrower.", "β-Ga₂O₃": {"valence": -1.09, "conduction": 4.38}}}, "binding_energy_eV": {"against a free NH radical": {"with both in charge +1": {"HSE06": 4.7, "HISS": 4.92, "r²SCAN": 4.87}, "with both in charge 0": {"HSE06": 5.6, "HISS": 5.79, "r²SCAN": 5.71}, "at the valence edge": {"HSE06": 7.36, "HISS": 9.53, "r²SCAN": 4.67}, "at mid-gap": {"HSE06": 4.93, "HISS": 4.9, "r²SCAN": 5.71}, "at the conduction edge": {"HSE06": 5.6, "HISS": 5.79, "r²SCAN": 5.71}}}, "reaction_energy_at_mid-gap_eV": {"exchanging atoms with N₂ molecules and H₂ molecules": {"HSE06": -1.47, "HISS": -1.59, "r²SCAN": -2.26}, "from NH₃, giving off H₂": {"HSE06": -0.35, "HISS": -0.37, "r²SCAN": -1.27}}, "effect on the gap of β-Ga₂O₃": {"bare, it has a deep level in the gap; with the passivant, it has a deep level in the gap, with a charge that has rebonded, but in charge +4 the passivant has left the vacancy, though the search didn't reach charge +8, which may be lower": ["HSE06", "HISS", "TASK", "r²SCAN"]}, "lowest_held_charges_as_the_Fermi_level_rises_through_that_gap": {"bare": {"HSE06": ["+2", "0"], "HISS": ["+2", "0"], "TASK": ["+2", "0"], "r²SCAN": ["+2", "0"]}, "passivated": {"HSE06": ["+6", "+4", "0"], "HISS": ["+6", "+4", "+1", "0"], "TASK": ["+4", "0"], "r²SCAN": ["+4", "+1", "0"]}}, "charge_transition_levels_eV": {"bare": {"+2/+1, which are never the lowest together in HSE06": {"HSE06": 2.6, "HISS": 3.28, "TASK": 1.73, "r²SCAN": 1.61}, "+2/0": {"HSE06": 2.43, "HISS": 3.12, "TASK": 1.63, "r²SCAN": 1.5}, "+1/0, which are never the lowest together in HSE06": {"HSE06": 2.26, "HISS": 2.96, "TASK": 1.53, "r²SCAN": 1.39}}, "passivated": {"+6/+5, which are never the lowest together in HSE06": {"HSE06": 1.07, "HISS": 1.52, "TASK": 0.53, "r²SCAN": 0.2}, "+6/+4": {"HSE06": 0.49, "HISS": 0.89, "TASK": -0.55, "r²SCAN": -0.44}, "+5/+4, which are never the lowest together in HSE06": {"HSE06": -0.09, "HISS": 0.26, "TASK": -1.64, "r²SCAN": -1.08}, "+4/+1, which are never the lowest together in HSE06": {"HSE06": 1.43, "HISS": 2.04, "TASK": 0.69, "r²SCAN": 0.47}, "+4/0": {"HSE06": 1.41, "HISS": 2.05, "TASK": 0.65, "r²SCAN": 0.49}, "+1/0, which are never the lowest together in HSE06": {"HSE06": 1.36, "HISS": 2.09, "TASK": 0.55, "r²SCAN": 0.54}}}, "agreement_of_the_functionals": {"spread_of_the_binding_energy_at_mid-gap": "0.81 eV, or 16% of HSE06's binding energy", "all_give_the_reaction_with_the_elements_one_sign": true}, "bare_at_mid-gap_in_HSE06": [{"charge": "+2", "net_spin_moment_mu_B": 0, "atoms": [{"atom": "Ga57", "bonds_angstrom": {"O132": 1.809, "O144": 1.834, "O185": 1.859, "O245": 2.239}, "bond_angles_degrees": [83.0, 89.6, 105.5, 115.5, 130.0, 139.8], "iao_charge": 1.2, "iao_charge_in_the_clean_stack": 1.19}, {"atom": "Ga58", "bonds_angstrom": {"O203": 1.779, "O149": 1.85, "O138": 1.875, "O185": 1.913}, "bond_angles_degrees": [77.2, 93.9, 98.5, 107.2, 124.0, 161.2], "iao_charge": 1.19, "iao_charge_in_the_clean_stack": 1.16}, {"atom": "Ga48", "bonds_angstrom": {"O112": 1.894, "O121": 1.928, "O125": 1.929, "O110": 1.937, "O103": 1.937}, "iao_charge": 1.13, "iao_charge_in_the_clean_stack": 1.14}, {"atom": "Ga46", "bonds_angstrom": {"O108": 1.9, "O142": 1.911, "O113": 1.94, "O129": 2.007, "O102": 2.022}, "iao_charge": 1.13, "iao_charge_in_the_clean_stack": 1.12}, {"atom": "O124", "bonds_angstrom": {"Si165": 1.667, "Ga53": 2.1, "Ga47": 2.105}, "bond_angles_degrees": [93.5, 121.9, 131.0], "iao_charge": -0.82, "iao_charge_in_the_clean_stack": -0.82}], "distances_across_the_defect_angstrom": {"Ga57–Ga58": 3.45, "Ga58–Ga48": 4.0, "Ga57–Ga48": 4.34}, "new_bonds_angstrom": {"Ga57–O245": 2.24, "O138–Si152": 1.92}, "broken_bonds_angstrom": {"Ga46–O124": 2.55}, "largest_move_of_a_host_atom_angstrom": {"within 5 Å": 0.8, "beyond": 0.34}, "localised_orbitals": [{"eV": 3.98, "spin": "both", "filling": 0.0, "share_on_the_near_atoms": 0.47, "largest_shares": {"Ga57": 0.11, "Ga58": 0.08, "O185": 0.06, "O144": 0.04}}, {"eV": 5.37, "spin": "both", "filling": 0.0, "share_on_the_near_atoms": 0.39, "largest_shares": {"Ga57": 0.11, "Ga58": 0.07, "O185": 0.04, "Ga48": 0.03}}], "included_correction_for_periodic_images_eV": 0.32}], "passivated_in_HSE06": [{"charge": "+6", "net_spin_moment_mu_B": 0, "atoms": [{"atom": "N250", "bonds_angstrom": {"O125": 1.212, "O121": 1.246, "Ga57": 2.271}, "bond_angles_degrees": [115.8, 119.6, 124.1], "iao_charge": 0.39}, {"atom": "H251", "bonds_angstrom": {"O198": 0.987}, "iao_charge": 0.42}, {"atom": "Ga39", "bonds_angstrom": {"O89": 1.828, "O87": 1.842, "O78": 1.853, "O77": 1.953}, "bond_angles_degrees": [89.7, 91.1, 105.9, 106.4, 113.8, 148.6], "iao_charge": 1.12, "iao_charge_in_the_clean_stack": 1.15}, {"atom": "O112", "bonds_angstrom": {"Ga48": 1.824, "Ga55": 1.878, "Ga54": 1.991}, "bond_angles_degrees": [95.7, 130.4, 133.9], "iao_charge": -0.73, "iao_charge_in_the_clean_stack": -0.75}, {"atom": "Ga47", "bonds_angstrom": {"O103": 1.949, "O144": 1.95, "O116": 1.96, "O102": 1.974, "O124": 2.107}, "iao_charge": 1.14, "iao_charge_in_the_clean_stack": 1.12}, {"atom": "O125", "bonds_angstrom": {"N250": 1.212}, "iao_charge": -0.27, "iao_charge_in_the_clean_stack": -0.78}, {"atom": "Ga48", "bonds_angstrom": {"O112": 1.824, "O103": 1.844, "O110": 1.844, "O78": 1.913}, "bond_angles_degrees": [100.2, 103.5, 108.5, 110.5, 110.6, 123.0], "iao_charge": 1.14, "iao_charge_in_the_clean_stack": 1.14}, {"atom": "O121", "bonds_angstrom": {"N250": 1.246, "Ga58": 1.956}, "bond_angles_degrees": [119.9], "iao_charge": -0.31, "iao_charge_in_the_clean_stack": -0.78}], "new_bonds_angstrom": {"Ga39–O77": 1.95, "Ga48–O78": 1.91, "Ga57–O245": 2.2, "Ga57–N250": 2.27, "Ga58–O121": 1.96, "O121–N250": 1.25, "O125–N250": 1.21, "O198–H251": 0.99}, "broken_bonds_angstrom": {"Ga39–O112": 3.35, "Ga47–O125": 2.31, "Ga48–O121": 3.65, "Ga48–O125": 3.38, "Ga49–O121": 3.31, "Ga54–O125": 3.17, "Ga55–O121": 4.26}, "largest_move_of_a_host_atom_angstrom": {"within 5 Å": 2.35, "beyond": 1.21}, "localised_orbitals": [{"eV": 1.81, "spin": "both", "filling": 0.0, "share_on_the_near_atoms": 0.9, "largest_shares": {"N250": 0.4, "O125": 0.21, "O121": 0.18}}], "included_correction_for_periodic_images_eV": 3.43}, {"charge": "+5", "net_spin_moment_mu_B": 1, "atoms": [{"atom": "N250", "bonds_angstrom": {"O121": 1.309, "O125": 1.313, "Ga57": 1.968}, "bond_angles_degrees": [113.5, 119.1, 125.0], "iao_charge": 0.16}, {"atom": "H251", "bonds_angstrom": {"O198": 1.002}, "iao_charge": 0.41}, {"atom": "Ga39", "bonds_angstrom": {"O89": 1.821, "O87": 1.832, "O78": 1.85, "O77": 1.959}, "bond_angles_degrees": [89.2, 90.7, 107.5, 107.5, 116.9, 144.9], "iao_charge": 1.12, "iao_charge_in_the_clean_stack": 1.15}, {"atom": "O112", "bonds_angstrom": {"Ga48": 1.823, "Ga55": 1.879, "Ga54": 1.992}, "bond_angles_degrees": [95.5, 130.9, 131.9], "iao_charge": -0.73, "iao_charge_in_the_clean_stack": -0.75}, {"atom": "Ga48", "bonds_angstrom": {"O112": 1.823, "O103": 1.834, "O110": 1.837, "O78": 1.955}, "bond_angles_degrees": [98.5, 100.1, 112.3, 112.4, 114.7, 117.8], "iao_charge": 1.15, "iao_charge_in_the_clean_stack": 1.14}, {"atom": "O121", "bonds_angstrom": {"N250": 1.309, "Ga58": 1.892}, "bond_angles_degrees": [116.2], "iao_charge": -0.41, "iao_charge_in_the_clean_stack": -0.78}, {"atom": "O125", "bonds_angstrom": {"N250": 1.313, "Ga47": 1.965}, "bond_angles_degrees": [110.8], "iao_charge": -0.42, "iao_charge_in_the_clean_stack": -0.78}, {"atom": "Ga49", "bonds_angstrom": {"O104": 1.85, "O149": 1.851, "O110": 1.879, "O120": 1.931}, "bond_angles_degrees": [92.9, 95.8, 100.0, 102.2, 110.1, 152.5], "iao_charge": 1.18, "iao_charge_in_the_clean_stack": 1.12}], "new_bonds_angstrom": {"Ga39–O77": 1.96, "Ga48–O78": 1.95, "Ga54–O116": 2.13, "Ga57–N250": 1.97, "Ga58–O121": 1.89, "O121–N250": 1.31, "O125–N250": 1.31, "O198–H251": 1.0}, "broken_bonds_angstrom": {"Ga39–O112": 3.2, "Ga48–O121": 3.29, "Ga48–O125": 3.17, "Ga49–O121": 3.12, "Ga54–O125": 2.92, "Ga55–O121": 4.04}, "largest_move_of_a_host_atom_angstrom": {"within 5 Å": 2.11, "beyond": 1.15}, "hirshfeld_spins": {"N250": 0.5, "O121": 0.22, "O125": 0.18}, "hyperfine_couplings_MHz": [{"atom": "Ga47", "isotope": "Ga-69", "isotropic": 159.0, "principal_values": [154.2, 155.0, 167.6]}, {"atom": "N250", "isotope": "N-14", "isotropic": 45.6, "principal_values": [10.6, 10.9, 115.5]}, {"atom": "O121", "isotope": "O-17", "isotropic": -28.2, "principal_values": [-109.8, 11.2, 14.1]}, {"atom": "O125", "isotope": "O-17", "isotropic": -35.0, "principal_values": [-99.6, -4.2, -1.3]}], "localised_orbitals": [{"eV": 0.14, "spin": "up", "filling": 1.0, "share_on_the_near_atoms": 0.96, "largest_shares": {"N250": 0.42, "O121": 0.24, "O125": 0.23}}, {"eV": 3.41, "spin": "down", "filling": 0.0, "share_on_the_near_atoms": 0.84, "largest_shares": {"N250": 0.37, "O121": 0.16, "O125": 0.13, "Ga57": 0.09}}], "included_correction_for_periodic_images_eV": 2.29}, {"charge": "+4", "net_spin_moment_mu_B": 2, "atoms": [{"atom": "N250", "bonds_angstrom": {"O125": 1.295}, "iao_charge": -0.02}, {"atom": "H251", "bonds_angstrom": {"O185": 1.014}, "iao_charge": 0.4}, {"atom": "Ga39", "bonds_angstrom": {"O78": 1.805, "O89": 1.808, "O87": 1.816, "O77": 2.044}, "bond_angles_degrees": [85.7, 86.9, 115.9, 116.2, 117.9, 128.8], "iao_charge": 1.16, "iao_charge_in_the_clean_stack": 1.15}, {"atom": "O112", "bonds_angstrom": {"Ga48": 1.837, "Ga55": 1.867, "Ga54": 2.048}, "bond_angles_degrees": [95.0, 116.8, 132.5], "iao_charge": -0.74, "iao_charge_in_the_clean_stack": -0.75}, {"atom": "Ga48", "bonds_angstrom": {"O112": 1.837, "O103": 1.842, "O110": 1.861, "O121": 1.928}, "bond_angles_degrees": [97.4, 97.9, 102.1, 110.2, 115.0, 134.3], "iao_charge": 1.16, "iao_charge_in_the_clean_stack": 1.14}, {"atom": "O125", "bonds_angstrom": {"N250": 1.295, "Ga47": 2.029, "Ga54": 2.128}, "bond_angles_degrees": [103.6, 124.4, 125.1], "iao_charge": -0.35, "iao_charge_in_the_clean_stack": -0.78}, {"atom": "Ga49", "bonds_angstrom": {"O104": 1.833, "O149": 1.865, "O110": 1.882, "O120": 1.902}, "bond_angles_degrees": [94.5, 95.0, 100.3, 103.1, 114.8, 148.2], "iao_charge": 1.15, "iao_charge_in_the_clean_stack": 1.12}, {"atom": "O121", "bonds_angstrom": {"Ga57": 1.827, "Ga58": 1.858, "Ga48": 1.928}, "bond_angles_degrees": [104.2, 119.0, 124.2], "iao_charge": -0.75, "iao_charge_in_the_clean_stack": -0.78}], "new_bonds_angstrom": {"Ga39–O77": 2.04, "Ga56–O245": 2.01, "Ga57–O121": 1.83, "Ga58–O121": 1.86, "O125–N250": 1.29, "O185–H251": 1.01}, "broken_bonds_angstrom": {"Ga39–O112": 3.37, "Ga48–O125": 2.48, "Ga49–O121": 3.66, "Ga55–O121": 4.63, "Ga56–O102": 3.03, "Ga58–O185": 2.49}, "largest_move_of_a_host_atom_angstrom": {"within 5 Å": 2.75, "beyond": 0.97}, "hirshfeld_spins": {"N250": 1.48, "O125": 0.32}, "hyperfine_couplings_MHz": [{"atom": "Ga47", "isotope": "Ga-69", "isotropic": 123.2, "principal_values": [117.8, 118.4, 133.2]}, {"atom": "Ga54", "isotope": "Ga-69", "isotropic": 76.6, "principal_values": [72.7, 72.9, 84.1]}, {"atom": "N250", "isotope": "N-14", "isotropic": 24.3, "principal_values": [-21.8, 46.8, 47.8]}, {"atom": "O125", "isotope": "O-17", "isotropic": -12.0, "principal_values": [-32.4, -15.5, 11.9]}], "localised_orbitals": [{"eV": -0.26, "spin": "up", "filling": 1.0, "share_on_the_near_atoms": 0.9, "largest_shares": {"N250": 0.61, "O125": 0.24}}, {"eV": 0.07, "spin": "up", "filling": 1.0, "share_on_the_near_atoms": 0.93, "largest_shares": {"N250": 0.6, "O125": 0.3}}, {"eV": 4.5, "spin": "down", "filling": 0.0, "share_on_the_near_atoms": 0.72, "largest_shares": {"N250": 0.51, "O125": 0.08}}, {"eV": 4.82, "spin": "down", "filling": 0.0, "share_on_the_near_atoms": 0.62, "largest_shares": {"N250": 0.42, "O125": 0.09}}], "included_correction_for_periodic_images_eV": 1.53}, {"charge": "+1", "net_spin_moment_mu_B": 1, "atoms": [{"atom": "N250", "bonds_angstrom": {"Ga57": 1.887, "Ga58": 1.898, "Ga48": 1.954}, "bond_angles_degrees": [98.9, 126.0, 130.5], "iao_charge": -0.59}, {"atom": "H251", "bonds_angstrom": {"O125": 0.961}, "iao_charge": 0.42}], "new_bonds_angstrom": {"Ga48–N250": 1.95, "Ga57–N250": 1.89, "Ga58–N250": 1.9, "O125–H251": 0.96}, "largest_move_of_a_host_atom_angstrom": {"within 5 Å": 0.16, "beyond": 0.07}, "hirshfeld_spins": {"N250": 0.8}, "hyperfine_couplings_MHz": [{"atom": "Ga57", "isotope": "Ga-69", "isotropic": -142.7, "principal_values": [-149.9, -147.5, -130.5]}, {"atom": "Ga58", "isotope": "Ga-69", "isotropic": -132.5, "principal_values": [-136.6, -135.5, -125.4]}, {"atom": "N250", "isotope": "N-14", "isotropic": 30.5, "principal_values": [-10.4, -10.1, 112.0]}, {"atom": "Ga48", "isotope": "Ga-69", "isotropic": -105.0, "principal_values": [-108.3, -105.8, -100.8]}], "localised_orbitals": [{"eV": 3.12, "spin": "down", "filling": 0.0, "share_on_the_near_atoms": 0.93, "largest_shares": {"N250": 0.74}}], "included_correction_for_periodic_images_eV": 0.09}, {"charge": "0", "net_spin_moment_mu_B": 0, "atoms": [{"atom": "N250", "bonds_angstrom": {"H251": 1.019, "Ga57": 1.875, "Ga58": 1.895, "Ga48": 1.993}, "bond_angles_degrees": [97.4, 97.4, 107.4, 108.6, 121.9, 123.3], "iao_charge": -0.87}, {"atom": "H251", "bonds_angstrom": {"N250": 1.019}, "iao_charge": 0.33}], "new_bonds_angstrom": {"Ga48–N250": 1.99, "Ga57–N250": 1.87, "Ga58–N250": 1.9, "N250–H251": 1.02}, "largest_move_of_a_host_atom_angstrom": {"within 5 Å": 0.08, "beyond": 0.07}, "localised_orbitals": [{"eV": 0.25, "spin": "both", "filling": 1.0, "share_on_the_near_atoms": 0.74, "largest_shares": {"N250": 0.21, "O185": 0.12, "O125": 0.09, "O121": 0.09}}], "included_correction_for_periodic_images_eV": 0.0, "near_atoms_angstrom": {"N250": [0.2, -0.26, -0.39], "H251": [-0.2, 0.26, 0.39], "Ga57": [2.07, -0.22, -0.22], "Ga58": [-0.04, -2.1, -0.04], "Ga48": [-0.74, 0.71, -1.86], "O125": [-0.33, 2.45, -1.01], "O121": [-2.48, 0.27, -1.11], "O185": [2.02, -1.92, 0.76], "O144": [2.42, 1.6, -0.45], "O203": [-0.55, -2.56, 1.65], "O149": [-1.77, -2.46, -0.76], "O103": [0.9, 1.21, -2.96], "O196": [-1.48, -0.4, 3.05], "O110": [-1.21, -0.83, -3.09], "Ga47": [1.34, 2.69, -1.8], "Si171": [-0.53, -1.75, 3.0], "O138": [0.94, -3.24, -1.16], "O132": [3.22, -1.07, -1.32], "O205": [1.76, 1.17, 3.11]}}], "hydrogen's_vibrations_in_r²SCAN": {"charge": "0", "stretches_with_only_that_bond's_atoms_moving_per_cm": [{"bond": "N250–H251", "length_angstrom": 1.022, "with_H": {"harmonic": 3437, "anharmonic_fundamental": 3294}, "with_D": {"harmonic": 2511, "anharmonic_fundamental": 2434}}]}, "higher_forms_with_the_passivant": {"charge +6": {"r²SCAN": [{"eV_higher": 0.77, "net_spin_moment_mu_B": 0, "new_bonds_angstrom": {"Ga57–O245": 2.19, "O125–N250": 1.1, "O138–Si152": 1.7, "O198–H251": 1.01}, "broken_bonds_angstrom": {"Ga46–O124": 2.76, "Ga47–O125": 4.3, "Ga48–O125": 3.64, "Ga53–O138": 2.76, "Ga54–O125": 3.97, "Si152–O185": 3.7}}, {"eV_higher": 3.68, "net_spin_moment_mu_B": 0, "new_bonds_angstrom": {"Ga16–O133": 2.25, "Ga32–O100": 2.06, "Ga41–O75": 1.89, "Ga41–O79": 1.98, "Ga42–O90": 2.18, "Ga56–O94": 1.86, "Ga56–O97": 1.97, "Ga57–O245": 1.96, "Ga57–O246": 2.17, "Ga58–N250": 2.09, "O103–N250": 1.23, "O144–N250": 1.25, "O198–H251": 1.03}, "broken_bonds_angstrom": {"Ga32–O75": 2.94, "Ga32–O79": 3.02, "Ga41–O97": 2.96, "Ga42–O103": 3.59, "Ga47–O103": 3.09, "Ga47–O144": 4.03, "Ga53–O124": 2.63, "Ga55–O94": 3.09, "Ga56–O144": 4.62}}]}, "charge +4": {"r²SCAN": [{"eV_higher": 0.62, "net_spin_moment_mu_B": 0, "new_bonds_angstrom": {"Ga39–O77": 2.04, "Ga56–O245": 2.04, "Ga57–O121": 1.95, "Ga57–N250": 2.14, "Ga58–O121": 1.84, "O125–N250": 1.17, "O185–H251": 1.0}, "broken_bonds_angstrom": {"Ga39–O112": 3.62, "Ga47–O125": 3.48, "Ga48–O125": 3.59, "Ga49–O121": 3.56, "Ga54–O125": 3.78, "Ga55–O121": 4.56, "Ga56–O102": 3.21, "Ga57–O185": 2.39}}]}, "charge +1": {"r²SCAN": [{"eV_higher": 0.28, "net_spin_moment_mu_B": 1, "new_bonds_angstrom": {"Ga48–N250": 1.97, "Ga57–N250": 1.89, "Ga58–N250": 1.9, "N250–H251": 1.02}}]}, "charge 0": {"r²SCAN": [{"eV_higher": 0.85, "net_spin_moment_mu_B": 0, "new_bonds_angstrom": {"Ga48–N250": 1.86, "Ga57–N250": 1.8, "Ga58–N250": 1.82, "O121–H251": 0.97}}, {"eV_higher": 1.06, "net_spin_moment_mu_B": 0, "new_bonds_angstrom": {"Ga48–N250": 1.86, "Ga57–N250": 1.8, "Ga58–N250": 1.83, "O125–H251": 0.97}}]}}, "charges_tried_and_not_held_with_the_passivant": {"HSE06": {"+3": "an electron lay in the stack's own empty states, wholly or in part", "+2": "the charge or a change of bonds went elsewhere in the stack"}, "r²SCAN": {"+3": "the charge or a change of bonds went elsewhere in the stack", "+2": "a hole lay in the stack's own filled states, wholly or in part"}}, "run_times": ["r²SCAN relaxation in our DFT code (249 atoms): 51 s on 16 vCPUs (AMD EPYC).", "search of the defect's forms with the learned potential PET-MAD, 4 runs (248 to 250 atoms): 136 to 487 s each on 16 vCPUs (AMD EPYC, Intel Xeon).", "r²SCAN single point with a search for lower states in our DFT code (249 atoms): 101 s on 16 vCPUs (AMD EPYC).", "r²SCAN rough single points on the proposed forms in our DFT code, 11 runs (248 to 250 atoms): 36 to 191 s each on 16 vCPUs (AMD EPYC, AMD EPYC 9755, Intel Xeon).", "r²SCAN relaxation in our DFT code, 61 runs (248 to 250 atoms): 10 to 48 s each on one H100.", "relaxations with a learned potential, and not DFT, 10 runs (248 to 250 atoms): 4 to 18 s each on one shared H100.", "r²SCAN single point with a search for lower states in our DFT code, 9 runs (248 to 250 atoms): 11 to 34 s each on one H100.", "HSE06 relaxation in our DFT code (249 atoms): 293 s on 16 vCPUs (AMD EPYC).", "HSE06 single point with a search for lower states in our DFT code (249 atoms): 37 s on one H200.", "HSE06 relaxation in our DFT code, 11 runs (248 to 250 atoms): 15 to 108 s each on one H100.", "HSE06 single point with a search for lower states in our DFT code, 8 runs (248 to 250 atoms): 34 to 73 s each on one H100.", "HISS single point with a search for lower states in our DFT code, 9 runs (248 to 250 atoms): 49 to 135 s each on one H100.", "TASK single point with a search for lower states in our DFT code, 8 runs (248 to 250 atoms): 12 to 39 s each on one H100.", "TASK single point with a search for lower states in our DFT code (249 atoms): 143 s on 16 vCPUs (AMD EPYC).", "r²SCAN displacements of hydrogen in our DFT code (250 atoms): 375 s on 16 vCPUs (Intel Xeon 6975P-C)."]}